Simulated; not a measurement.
{"formula": "TiRhGa", "space_group": "P-62m", "property": "orbital make-up of the electronic states", "method": {"name": "r²SCAN, with Löwdin's projections of the states", "program": "our DFT code", "known_error": "In our tests on 61 crystals, our DFT code and VASP agreed within 0.05 eV on a centre and 1 point on a share nine times in ten, but another choice of orbitals often changes a share by 10 to 60% of itself, and typically moves a centre by 0.1 eV, or by 0.3 for an early metal's d and 0.7 for a metal's p."}, "notes": ["Our DFT code projects the states on free atoms' orbitals, made orthogonal by Löwdin's method, and our own script averages over energy, so counts and shares are approximate.", "A shell's centre is the mean energy of the middle 80% of its filled states, over all its element's atoms, and its marks are the means around their 10% and 90% points. Its count includes its share of the bonds, so a formally empty shell has one too.", "Energies are from the Fermi level, and states are counted down to −12 eV, or −17 for Ti 3d, Ga 4s and Ga 4p. A shell may have gaps between its marks, so its centre is a mean and needn't be a level. Weight in a distant band can pull a mark far out, and the centre too.", "Densities of states are of both spins, and are converged to about 5%, except beside narrow peaks and in dips. Those at the Fermi level are averaged over about 0.1 eV, so beside a steep edge they take in its tail.", "The rest of the states lies in shells that aren't named, such as most elements' outer s, or in no orbital, as between the atoms. Most metals' empty p shells aren't projected on, so their neighbours' counts and shares take in part of that weight."], "structure": {"cell": {"a": 7.209, "c": 2.96}, "sites": [["Ti", "3f", 0.378, 0, 0], ["Rh", "1a", 0, 0, 0], ["Rh", "2d", "1/3", "2/3", 0.5], ["Ga", "3g", 0.71, 0, 0.5]], "relaxed_in": "r²SCAN", "starting_structure": "a calculated one from the Open Quantum Materials Database"}, "values": {"filled_shells": {"Ti 3d": {"electrons_per_atom": 2.8, "centre_eV": -2.08, "lower_mark_eV": -4.9, "upper_mark_eV": -0.4}, "Rh 4d": {"electrons_per_atom": 8.3, "centre_eV": -3.17, "lower_mark_eV": -4.7, "upper_mark_eV": -1.7}, "Ga 4s": {"electrons_per_atom": 1.1, "centre_eV": -7.18, "lower_mark_eV": -9.1, "upper_mark_eV": -2.7}, "Ga 4p": {"electrons_per_atom": 2.4, "centre_eV": -3.23, "lower_mark_eV": -6.5, "upper_mark_eV": -0.6}}, "states_at_the_fermi_level_per_eV_per_atom": 0.29, "mean_states_per_eV_per_atom_in_ranges_from_the_fermi_level": {"−1.5 to 0 eV": 0.59, "−0.3 to 0 eV": 0.35, "0 to 0.3 eV": 0.56, "0 to 1.5 eV": 0.87}, "shares_at_the_fermi_level_percent": {"Ti 3d": 63, "Rh 4d": 17, "Ga 4p": 14, "Ga 4s": 1, "the rest": 5}, "states_at_the_fermi_level_per_eV_per_atom_of_its_element": {"Ti 3d": 0.55, "Rh 4d": 0.14, "Ga 4s": 0.009, "Ga 4p": 0.12}}, "ground_state": {"method": "r²SCAN", "program": "our DFT code", "energy_above_hull_meV_per_atom": 3, "magnetic_order": "none"}, "notes_on_the_results": {"notes": ["Within 1.5 eV of the Fermi level the density of states, per eV and atom and averaged over about 0.1 eV, is highest (2.07) at +1.45 eV. Within 1.5 eV of the Fermi level it is lowest (0.28) at −0.05 eV."]}, "run_times": {"this_property": ["Our DFT code, r²SCAN single point with density of states (9 atoms, 432 k-points, 2,662-point k-mesh for the density of states): 23 s on 16 vCPUs (AMD EPYC)."]}}